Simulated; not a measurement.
{"formula": "AcAu3Sc4O12", "space_group": "Im-3", "property": "orbital make-up of the electronic states", "method": {"name": "r²SCAN, with Löwdin's projections of the states", "program": "our DFT code", "known_error": "In our tests on 61 crystals, our DFT code and VASP agreed within 0.05 eV on a centre and 1 point on a share nine times in ten, but another choice of orbitals often changes a share by 10 to 60% of itself, and typically moves a centre by 0.1 eV, or by 0.3 for an early metal's d and 0.7 for a metal's p."}, "notes": ["Our DFT code projects the states on free atoms' orbitals, made orthogonal by Löwdin's method, and our own script averages over energy, so counts and shares are approximate.", "A shell's centre is the mean energy of the middle 80% of its filled states, over all its element's atoms, and its marks are the means around their 10% and 90% points. Its count includes its share of the bonds, so a formally empty shell has one too.", "What a shell has below the lowest energy that is counted, as in the 2s bands of N, O and F, is left out, so its count can be short.", "Energies are from the valence-band top, and states are counted down to −12 eV. A shell may have gaps between its marks, so its centre is a mean and needn't be a level. Weight in a distant band can pull a mark far out, and the centre too.", "The shares of the highest filled and the lowest empty state are means over any states that are degenerate with them. Those within 0.3 eV can differ, since a flatter band nearby can outweigh that state.", "The rest of the states lies in shells that aren't named, such as most elements' outer s, or in no orbital, as between the atoms. Most metals' empty p shells aren't projected on, so their neighbours' counts and shares take in part of that weight.", "The d shells of Sc and Ac are wide enough to take in part of the neighbours' states, so their weight in the filled states can be too high.", "The f shell of Ac is empty in the free atom, so its count is mixed in from other states, and its weight in the filled states depends much on the projection.", "These states are calculated without spin–orbit coupling, which would split Au 5d.", "The remaining notes are on the crystal's structure and ground state.", "In our tests on compounds of Rh, Ir, Pd, Pt or Au with oxygen or a halogen, the gap in r²SCAN was typically 30 to 50% narrower than HSE06's, which may itself be too wide."], "structure": {"cell": {"a": 7.885}, "sites": [["Au", "6b", 0, 0.5, 0.5], ["Sc", "8c", 0.25, 0.25, 0.25], ["Ac", "2a", 0, 0, 0], ["O", "24g", 0, 0.1668, 0.3042]], "relaxed_in": "r²SCAN", "starting_structure": "a calculated one from the Alexandria database"}, "values": {"filled_shells": {"Au 5d": {"electrons_per_atom": 8.8, "centre_eV": -3.46, "lower_mark_eV": -5.7, "upper_mark_eV": -0.7}, "Sc 3d": {"electrons_per_atom": 1.1, "centre_eV": -2.87, "lower_mark_eV": -5.2, "upper_mark_eV": -1.0}, "Ac 6d": {"electrons_per_atom": 1.1, "centre_eV": -2.82, "lower_mark_eV": -5.6, "upper_mark_eV": -0.7}, "Ac 5f": {"electrons_per_atom": 0.4, "centre_eV": -2.53, "lower_mark_eV": -5.4, "upper_mark_eV": -0.6}, "O 2p": {"electrons_per_atom": 4.9, "centre_eV": -2.47, "lower_mark_eV": -5.2, "upper_mark_eV": -0.6}}, "shares_within_0.3_eV_of_the_valence_band_top_percent": {"O 2p": 64, "Au 5d": 28, "Sc 3d": 2, "Ac 6d": 1, "Ac 5f": 1, "the rest": 5}, "shares_within_0.3_eV_of_the_conduction_band_bottom_percent": {"O 2p": 38, "Au 5d": 37, "Sc 3d": 16, "Ac 6d": 2, "the rest": 7}, "shares_of_the_highest_filled_state_percent": {"O 2p": 64, "Au 5d": 29, "Sc 3d": 2, "Ac 5f": 1, "the rest": 4}, "shares_of_the_lowest_empty_state_percent": {"Au 5d": 38, "O 2p": 32, "Sc 3d": 21, "Ac 6d": 2, "the rest": 7}}, "ground_state": {"method": "r²SCAN", "program": "our DFT code", "energy_above_hull_meV_per_atom": 0, "magnetic_order": "none"}, "run_times": {"this_property": ["Our DFT code, r²SCAN single point with density of states (20 atoms, 5×5×5 k-mesh, 10×10×10 k-mesh for the density of states): 31 s on 16 vCPUs (Intel Xeon)."]}}